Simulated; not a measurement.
{"formula": "C12H9NO4", "space_group": "P-1", "property": "refractive index and optical absorption", "method": {"name": "r²SCAN+rVV10 by independent particles, moved to HSE06's gap, without excitons, local fields, phonons or spin–orbit coupling", "program": "dft", "known_error": "In our tests on three crystals of molecules or rare-gas atoms the refractive index was 6 to 9% too high, partly because their relaxed cells are denser than the measured ones."}, "notes": ["Local fields, which are strong in a molecule or a molecular ion, would lower the index most along its bonds, and can halve the birefringence, though they hardly changed a carbonate's.", "The onsets rest on HSE06's gap, which is too narrow in such crystals, and leave out excitons, which lower a real edge and so take back much of that error, or reverse it. In our two tests, that gap lay 0.3 and 0.4 eV above the measured edge of absorption.", "Coordinates of k are in the reciprocal axes of the conventional cell.", "The remaining notes are on the crystal's structure and ground state.", "In a crystal of molecules, the gap in r²SCAN+rVV10 was typically 35 to 45% narrower than by G₀W₀ in our tests."], "values": {"refractive_index_at_long_wavelengths": 1.79, "electronic_permittivity": 3.19, "refractive_index_at_589_nm": 1.84, "refractive_index_at_589_nm_by_polarisation": {"at 23° from b": 1.56, "at 42° from a": 1.94, "at 27° from c": 2.0}, "birefringence_at_long_wavelengths": 0.377, "birefringence_at_589_nm": 0.436, "abbe_number": 19, "onset_of_direct_absorption_at_1_per_μm_eV": 3.9, "onset_above_band_gap_eV": 0.05, "onset_of_direct_absorption_at_10_per_μm_eV": 4.43, "direct_absorption_at_589_nm_per_μm": 0, "efficiency_of_an_ideal_solar_cell_0.5_μm_thick_by_direct_absorption_percent": 0.1}, "structure": {"cell": {"a": 6.484, "b": 7.091, "c": 11.443, "alpha": 79.1, "beta": 78.68, "gamma": 76.2}, "sites": [["C", "2i", 0.0193, 0.2144, 0.1609], ["C", "2i", 0.0887, 0.7205, 0.5202], ["C", "2i", 0.0829, 0.6909, 0.3179], ["C", "2i", 0.138, 0.2326, 0.6659], ["C", "2i", 0.1319, 0.202, 0.4638], ["C", "2i", 0.1386, 0.8292, 0.8812], ["C", "2i", 0.1672, 0.7044, 0.6352], ["C", "2i", 0.2005, 0.1593, 0.3389], ["C", "2i", 0.2021, 0.2879, 0.0791], ["C", "2i", 0.2005, 0.6656, 0.4119], ["C", "2i", 0.2496, 0.1779, 0.556], ["C", "2i", 0.4486, 0.2643, 0.901], ["H", "2i", 0.1256, 0.8238, 0.9774], ["H", "2i", 0.163, 0.6452, 0.2323], ["H", "2i", 0.2255, 0.2168, 0.7398], ["H", "2i", 0.2823, 0.8629, 0.8231], ["H", "2i", 0.3712, 0.6015, 0.4008], ["H", "2i", 0.4216, 0.1219, 0.5444], ["H", "2i", 0.3879, 0.407, 0.8507], ["H", "2i", 0.4324, 0.7192, 0.0488], ["H", "2i", 0.5147, 0.1535, 0.8422], ["O", "2i", 0.2742, 0.1939, 0.984], ["O", "2i", 0.2712, 0.4222, 0.0973], ["O", "2i", 0.3464, 0.6402, 0.6594], ["O", "2i", 0.3748, 0.0813, 0.29], ["N", "2i", 0.0149, 0.2223, 0.2832]], "relaxed_in": "r²SCAN+rVV10", "starting_structure": "a measured one from the Crystallography Open Database"}, "ground_state": {"method": "r²SCAN+rVV10", "program": "dft", "energy_above_hull_meV_per_atom": 255, "magnetic_order": "none"}, "notes_on_the_results": {"notes": ["Every transition is moved up by 0.89 eV, which makes the least direct gap 3.87 eV, as in HSE06. That is also its band gap, to within 0.02 eV.", "The transition across r²SCAN+rVV10's least direct gap, at the zone-boundary point k = (0, 0.5, 0), is weak: its Kane energy 2|p|²/m is 0.04 eV, as a mean over polarisations. The first transition at that point whose mean Kane energy is 1 eV or more lies 0.97 eV higher.", "Some polarisation reaches 1 per μm at 3.87 eV, and at 4.29 eV all of them do, a spread of 0.42 eV. The first polarisation lies at 41° from a and the last at 35° from b, 69° apart. In between, the strongest absorption falls back to 1.3 per μm, at 4.06 eV.", "Up to 11 eV, the mean ε₂, smoothed by 0.1 eV, has peaks of 5.6 at 5.1 eV, 2.6 at 6.0 eV, 1.8 at 7.4 eV and 1.5 at 9.0 eV.", "The remaining notes are on the crystal's structure and ground state.", "Its volume ends 9% smaller than in the measured structure from which it began. The calculation leaves out thermal and zero-point expansion."]}, "run_times": {"this_property": ["HSE06 single point with band energies (52 atoms, 24 k-points, bands at 5 k-points): 39 s on 32 vCPUs (Intel Xeon).", "r²SCAN+rVV10 single point with independent-particle optics (52 atoms, 32 k-points, 209 bands, k·p interpolation between the k-points): 36 s on 16 vCPUs (Intel Xeon).", "r²SCAN+rVV10 single point with independent-particle optics (52 atoms, 32 k-points, 1 k-point for the optics, 72 empty bands): 25 s on 16 vCPUs (Intel Xeon).", "Together these used 37 vCPU-minutes."]}}